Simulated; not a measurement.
{"formula": "CaB2O2(OH)4", "space_group": "C2/c", "property": "Seebeck coefficient against doping and temperature", "of": {"carriers": "electrons"}, "method": {"name": "Boltzmann equation at a constant relaxation time, on HSE06's bands with spin–orbit coupling, as our own script fitted them to its levels and r²SCAN's", "program": "The DFT code and BoltzTraP2 26.3.1", "known_error": "In our only tests with gaps over 1 eV in r²SCAN, on three oxides and TiCoSb, whose gaps reach 2.2 eV, it fell short of all 14 measured coefficients, typically by a third."}, "notes": ["BoltzTraP2 interpolated the bands from 227 k-points that symmetry leaves distinct, and misses further points near the edges by about 2 meV.", "Each mass is that of one parabolic band with as many electrons and the same conductivity or Seebeck coefficient.", "The values without an axis are for grains of all orientations side by side. In so low a symmetry the axes are the conductivity's principal ones, which are found anew at each doping and temperature.", "While one sign of carrier conducts, the coefficient depends on how the relaxation time changes with energy, and not on its length. The second set of values has scattering in proportion to the density of states, which in doped crystals missed measurements by more, nearly always falling short, and sometimes had the wrong sign.", "The highest power factor is sought among the dopings of 10¹⁷ to 10²¹ per cm³ that give the coefficient the carriers' own sign, and leave the Fermi level within 0.5 eV of the gap.", "Doping only moves the Fermi level in the static crystal's bands, which is crude at 10²¹ per cm³. Phonon drag and polarons are left out, and whether the crystal can be so doped or so heated isn't calculated.", "The remaining notes are on the crystal's structure and ground state.", "The gap in r²SCAN is typically 20 to 30% too narrow, by our tests."], "caution": "Some of these results are doubtful; see the notes after them.", "structure": {"cell": {"a": 10.02, "b": 9.524, "c": 4.42, "beta": 90.97}, "sites": [["Ca", "4e", 0, 0.2101, 0.25], ["H", "8f", 0.1149, 0.4759, 0.369], ["H", "8f", 0.2025, 0.2801, 0.7262], ["B", "8f", 0.2082, 0.0689, 0.8113], ["O", "8f", 0.1429, 0.2007, 0.7061], ["O", "8f", 0.142, 0.4166, 0.1997], ["O", "8f", 0.1669, 0.049, 0.1238]], "relaxed_in": "r²SCAN", "starting_structure": "a measured one from the Crystallography Open Database"}, "values": {"net_doping_per_cm3": [1e+18, 1e+19, 1e+20, 1e+21], "seebeck_coefficient_microvolt_per_K": {"300 K": [-417, -225, -75, null], "600 K": [-507, -311, -134, null], "900 K": [-560, -363, -178, null]}, "seebeck_coefficient_with_scattering_by_density_of_states_microvolt_per_K": {"300 K": [-368, -182, -48, null], "600 K": [-458, -263, -95, null], "900 K": [-510, -313, -132, null]}, "seebeck_coefficient_by_axis_microvolt_per_K": {"best conducting": {"300 K": [-417, -225, -75, null], "600 K": [-507, -311, -134, null], "900 K": [-560, -363, -177, null]}, "second": {"300 K": [-417, -225, -74, null], "600 K": [-506, -310, -133, null], "900 K": [-559, -362, -180, null]}, "third": {"300 K": [-417, -226, -75, null], "600 K": [-508, -312, -135, null], "900 K": [-562, -365, -176, null]}}, "conductivity_over_relaxation_time_1e18_per_ohm_m_s": {"300 K": [0.05, 0.5, 4.8, null], "600 K": [0.049, 0.49, 4.7, null], "900 K": [0.047, 0.47, 4.6, null]}, "conductivity_over_relaxation_time_by_axis_1e18_per_ohm_m_s": {"best conducting": {"300 K": [0.053, 0.53, 5.1, null], "600 K": [0.052, 0.52, 5.0, null], "900 K": [0.05, 0.5, 4.9, null]}, "second": {"300 K": [0.049, 0.49, 4.7, null], "600 K": [0.048, 0.47, 4.6, null], "900 K": [0.046, 0.46, 4.5, null]}, "third": {"300 K": [0.048, 0.48, 4.6, null], "600 K": [0.047, 0.47, 4.6, null], "900 K": [0.046, 0.45, 4.4, null]}}, "fermi_level_above_the_conduction_band_bottom_eV": {"300 K": [-0.06, 0.01, 0.13, null], "600 K": [-0.17, -0.05, 0.12, null], "900 K": [-0.31, -0.13, 0.09, null]}, "conductivity_mass_in_electron_masses": {"300 K": [0.56, 0.56, 0.58, null], "600 K": [0.58, 0.58, 0.6, null], "900 K": [0.6, 0.6, 0.61, null]}, "seebeck_mass_in_electron_masses": {"300 K": [0.55, 0.55, 0.56, null], "600 K": [0.56, 0.56, 0.56, null], "900 K": [0.56, 0.56, 0.57, null]}, "highest_power_factor_over_relaxation_time_1e10_W_per_m_K2_s": {"300 K": 3.1, "600 K": 8.5, "900 K": 15}, "doping_at_that_power_factor_per_cm3": {"300 K": 4e+19, "600 K": 1e+20, "900 K": 2e+20}, "seebeck_coefficient_at_that_power_factor_microvolt_per_K": {"300 K": -130, "600 K": -134, "900 K": -138}, "gap_of_these_bands_eV": 7.59}, "ground_state": {"method": "r²SCAN", "program": "dft", "energy_above_hull_meV_per_atom": 1, "magnetic_order": "none"}, "notes_on_the_results": {"notes": ["The bands are r²SCAN's, corrected by a fit to HSE06's own levels at 45 k-points. Near the edges the fit misses a point that is left out of it by about 3 meV, on average.", "The bands have a gap of 7.59 eV, against a gap of 6.37 eV in r²SCAN with spin–orbit coupling.", "Within 0.3 eV of their bottom, the conduction bands have minima at Γ (one valley).", "A null Seebeck coefficient at one doping is where the Fermi level would lie over 0.5 eV beyond the gap, which wasn't calculated."]}, "run_times": {"this_property": ["r²SCAN+SOC single point with band energies, 5 runs (26 atoms, 40 k-points): from 8 s (bands at 9 k-points) to 48 s (bands at 80 k-points) on 16 vCPUs (AMD EPYC), summing to 2.0 min.", "Gaussian-process model of a hybrid's correction to the bands, 3 runs: 1 to 3 s each on 4 vCPUs (AMD EPYC), summing to 6 s.", "HSE06+SOC single point with band energies, 2 runs (26 atoms, 16 k-points, light settings): 97 s (bands at 20 k-points) and 1.7 min (bands at 16 k-points) on 16 vCPUs (AMD EPYC).", "BoltzTraP2, band interpolation and Boltzmann transport (26 atoms, 13 bands, 227 irreducible k-points): 6 s on 4 vCPUs (AMD EPYC).", "BoltzTraP2, band interpolation and search for valleys (26 atoms, 13 bands, 227 irreducible k-points): 3 s on 4 vCPUs (AMD EPYC).", "Together these used 86 vCPU-minutes."]}}